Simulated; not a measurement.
{"formula": "YPd12Sn3", "space_group": "P4/mmm", "property": "Mössbauer parameters", "of": {"nucleus": "119Sn"}, "method": {"name": "r²SCAN", "program": "dft", "known_error": "In our tests its isomer shifts missed 27 measured ones by 0.12 mm/s on average, and its splittings were typically a quarter off, and too large for tin(II)."}, "notes": ["The parameters are for atoms at rest. Velocities are for the γ ray of 23.87 keV. The splitting has the sign of eQVzz, for the excited level's tabulated quadrupole moment Q of −132 mb (Stone, IAEA, INDC(NDS)-0833, 2021). A site's number counts its element's sites in the structure's order.", "The isomer shift is against CaSnO₃ or SnO₂, from the density at the nucleus by a straight line that is fitted to the measured shifts of 27 sites. How well it ranks similar crystals hasn't been tested.", "Spin–orbit coupling is left out, which can move the gradients at and beside Sn. In our tests it moved some heavy elements' by next to nothing, and Bi's in Bi₂Se₃ by over half."], "caution": "Some of these results are doubtful; see the notes after them.", "values": {"sites": {"Sn1": {"isomer_shift_mm_per_s": 1.7, "quadrupole_splitting_mm_per_s": -0.01}, "Sn2": {"isomer_shift_mm_per_s": 1.74, "quadrupole_splitting_mm_per_s": 0.08, "Vzz_1e21_V_per_m2": -0.96, "asymmetry": 0, "Vzz_axis": "along c"}}, "mean_isomer_shift_mm_per_s": 1.73}, "structure": {"cell": {"a": 4.036, "c": 16.019}, "sites": [["Y", "1a", 0, 0, 0], ["Pd", "1c", 0.5, 0.5, 0], ["Pd", "1d", 0.5, 0.5, 0.5], ["Pd", "2h", 0.5, 0.5, 0.2537], ["Pd", "4i", 0, 0.5, 0.131], ["Pd", "4i", 0, 0.5, 0.3764], ["Sn", "1b", 0, 0, 0.5], ["Sn", "2g", 0, 0, 0.2531]], "relaxed_in": "r²SCAN", "starting_structure": "a calculated one from the Alexandria database"}, "ground_state": {"method": "r²SCAN", "program": "dft", "energy_above_hull_meV_per_atom": 2, "magnetic_order": "none"}, "notes_on_the_results": {"notes": ["At Sn1, a coarser mesh of k-points changes the quadrupole splitting by 0.01 mm/s.", "So its gradient, in 10²¹ V/m², isn't given as a value: Vzz = +0.099 along c and η = 0.", "By Löwdin's projections, Sn1's valence shell holds 1.42 s and 2.47 p electrons, of which the p orbital along the axis of Vzz holds 0.82 electrons, and the two across it 0.83 each on average; Sn2's valence shell holds 1.43 s and 2.45 p electrons, of which the p orbital along the axis of Vzz holds 0.83 electrons, and the two across it 0.81 each on average. These counts move charge from anions to cations, so they compare only between sites with like neighbours, and to about 0.03 electron. In our tests an imbalance of under 0.2 electron followed the gradient poorly. In a few test crystals an s electron was worth about +3.6 mm/s of shift, and a p electron −0.4."]}, "run_times": {"this_property": ["r²SCAN single point with electric field gradients (16 atoms, 726 k-points): 18 s on 16 vCPUs (AMD EPYC).", "r²SCAN single point with electric field gradients (16 atoms, 324 k-points): 29 s on 4 vCPUs (AMD EPYC).", "r²SCAN single point (16 atoms, 864 k-points): 25 s on 16 vCPUs (AMD EPYC).", "Together these used 13 vCPU-minutes."]}}